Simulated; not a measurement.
{"formula": "MgZn3S4", "space_group": "P-43m", "property": "infrared spectrum", "method": {"name": "r²SCAN, from the harmonic vibrations at Γ and the Born charges", "program": "dft", "known_error": "In our tests of r²SCAN on 200 measured infrared and Raman lines of 41 crystals, half of the frequencies were within 1.6% and nine in ten within 7%, soft ones worst, but no intensity was compared with a measurement."}, "notes": ["By symmetry, the optical modes are A1 + E, seen in Raman spectra alone; 4T2, seen in both Raman and infrared spectra; and 2T1, seen in neither.", "Only a few kinds of bond are examined in naming a mode's motion, so it may also stretch others.", "The lines are at their harmonic, transverse frequencies. Stability away from Γ wasn't calculated. Intensities are areas, averaged over directions and for a mole of the formula as it's written. A relative one has the largest as 100, and is null where symmetry forbids the line. Only the main shares of the kinetic energy are given.", "The remaining notes are on the crystal's structure and ground state.", "The gap in r²SCAN is typically 20 to 30% too narrow, by our tests."], "structure": {"cell": {"a": 5.458}, "sites": [["Mg", "1a", 0, 0, 0], ["Zn", "3c", 0, 0.5, 0.5], ["S", "4e", 0.2562, 0.2562, 0.2562]], "relaxed_in": "r²SCAN", "starting_structure": "a calculated one from the Materials Project"}, "values": {"infrared_active_lines": 4, "strongest_line_cm-1": 278, "its_intensity_km_per_mol": 1608, "total_intensity_km_per_mol": 2409, "highest_polar_longitudinal_frequency_cm-1": 396, "lines": [{"frequency_cm-1": 92, "symmetry": "T1", "relative_intensity": null, "raman_active": false, "kinetic_energy": "Zn 85%, S 15%"}, {"frequency_cm-1": 108, "symmetry": "T2", "relative_intensity": 0, "raman_active": true, "kinetic_energy": "Zn 50%, S 29%, Mg 21%"}, {"frequency_cm-1": 230, "symmetry": "T2", "relative_intensity": 10, "raman_active": true, "kinetic_energy": "Zn 69%, S 20%"}, {"frequency_cm-1": 278, "symmetry": "T2", "relative_intensity": 100, "raman_active": true, "kinetic_energy": "S 71%, Zn 25%", "motion": "stretches Zn–S"}, {"frequency_cm-1": 294, "symmetry": "T1", "relative_intensity": null, "raman_active": false, "kinetic_energy": "S 85%, Zn 15%", "motion": "stretches Zn–S"}, {"frequency_cm-1": 316, "symmetry": "E", "relative_intensity": null, "raman_active": true, "kinetic_energy": "S 100%", "motion": "stretches Zn–S"}, {"frequency_cm-1": 318, "symmetry": "A1", "relative_intensity": null, "raman_active": true, "kinetic_energy": "S 100%"}, {"frequency_cm-1": 365, "symmetry": "T2", "relative_intensity": 40, "raman_active": true, "kinetic_energy": "Mg 56%, S 44%", "motion": "stretches Mg–S"}]}, "ground_state": {"method": "r²SCAN", "program": "dft", "energy_above_hull_meV_per_atom": 19, "magnetic_order": "none"}, "notes_on_the_results": {"notes": ["The Born charges, as means over directions and each element's atoms, are 1.94 for Mg, 1.98 for Zn and −1.97 for S. A flat surface's strongest phonon polariton, at which the permittivity is −1, lies at 389 cm⁻¹."]}, "run_times": {"this_property": ["r²SCAN DFPT Γ-point phonons, permittivity and Born charges with their ground state (8 atoms, 5×5×5 k-mesh, further k-points of its own for the field's response): 27 s on 16 vCPUs (Intel Xeon)."]}}